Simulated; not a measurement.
{"formula": "ZnAs2", "space_group": "P2_1/c", "property": "barrier to an atom's migration", "of": {"atom": "Zn", "mechanism": "interstitial", "path": "the easiest"}, "method": {"name": "HSE06 in a supercell, on paths from nudged elastic bands in the learned potential PET-MAD", "program": "The DFT code, with UPET 0.3.1 and ASE 3.30 for the paths", "known_error": "In our tests on 21 barriers of charged defects in insulators, nearly all of them vacancies, HSE06 missed the measured one by 0.16 eV on average and was too low in 17, where r²SCAN missed by 0.13 eV; none of those defects was neutral."}, "notes": ["The barrier is the least energy, above the lowest form of one isolated interstitial, at which the hops that were found join into an endless path. The energy to make the interstitial, its binding to other defects, and zero-point motion are left out.", "The supercell has 48 atoms and repeats every 10.9 Å, with the crystal's lattice held. The supercell is neutral, but its interstitial may pass charge to the crystal's bands, and a real one may be charged. The lattice is r²SCAN's, and HSE06's own could give another barrier.", "The potential's own figures, the hops' lengths and the size corrections come from structures that the learned potential PET-MAD relaxed and DFT didn't. The potential was trained on r²SCAN.", "Each energy has its own size correction, for the strain between the defect and its periodic copies, which the potential finds in a cell of 288 atoms.", "HSE06 samples the supercell's whole zone with a mesh of 6 k-points.", "For such a defect a potential can be much farther from DFT than for a simple ion in a salt.", "The search follows a limited number of forms and hops, and can miss a lower path.", "Fixed settings of the search for hops, unless a run says otherwise: BFGS relaxes the defect's forms to 0.015 eV/Å or for 150 steps, whichever comes first. Each hop is first relaxed halfway along, in up to 5 of the roomiest ways past the atoms in between. Only hops that may bear on a barrier, and a few more, get a band, by one of those ways. Another way gets one only if its middle lies below that band's top, so a lower way can be missed. A band starts with 5 to 9 images between its ends, and has springs of 1 eV/Å² and the improved tangent. FIRE moves it to 0.3 eV/Å or for 25 steps, and then, with its top image climbing and looser limits for the others, to 0.04 eV/Å or for 80 steps. A band that passes a resting place is split there. A top image that hasn't settled is then moved on its own, by BFGS. A hop is given up if its ends relax to other places, if over 0.12 eV/Å is left on its top image, or if an atom jumps over 2.2 Å between images. In a larger cell BFGS relaxes each form and saddle to 0.01 eV/Å or for 110 steps, with a saddle kept from moving along its unstable mode, or along its band if none is found. It counts as lost there if its fastest atom's distance to one of its 4 nearest neighbours changes by over 0.3 Å. Any band still running 120 minutes into the search is stopped, and so is any relaxation at 180 minutes.", "Fixed settings of the denser bands in PET-MAD: up to 12 hops that still have no saddle, and may decide the easiest path or the barrier that was asked for, get such bands from two starts, and keep the lower. Those have 7 to 35 images between their ends, whatever number the run has set, and springs of 5 eV/Å². FIRE moves them whole for up to 250 steps, and only then do their top images climb, by BFGS. They are given up 220 minutes into the search, and in this potential the search's other two limits on time are 180 minutes longer than usual.", "Fixed settings of DFT's correction of a hop: it takes up to 10 quasi-Newton steps, which start from the potential's force constants and move no atom over 0.2 Å. They end once the next is predicted to change the energy by under 0.02 eV, or 0.06 after the last that is allowed, and that change is added. A saddle whose first forces reach 0.15 eV/Å (rms) is also tested by a step off it, if any step is left. HSE06 takes its own such steps after the semilocal functional's, from that one's geometry and force constants wherever it has settled the cell."], "structure": {"cell": {"a": 9.274, "b": 7.69, "c": 8.015, "beta": 102.48}, "sites": [["Zn", "4e", 0.0817, 0.2493, 0.3946], ["Zn", "4e", 0.3888, 0.6002, 0.2232], ["As", "4e", 0.067, 0.7442, 0.8924], ["As", "4e", 0.2377, 0.5127, 0.4329], ["As", "4e", 0.2434, 0.5082, 0.9364], ["As", "4e", 0.3852, 0.5759, 0.7194]], "relaxed_in": "r²SCAN", "starting_structure": "a measured one from the Crystallography Open Database"}, "values": {"barrier_eV": 0.57, "path_crosses_the_crystal": "along c", "hops_calculated_in_DFT": [{"between": "form A and form B", "length_Å": 2.14, "saddle_above_the_lowest_form_eV": 0.54}, {"between": "form A and form B", "length_Å": 2.34, "saddle_above_the_lowest_form_eV": 0.57}], "energy_above_the_lowest_form_eV": {"form A": 0.0, "form B": 0.45}, "neighbours_of_the_moving_atom": {"at_the_limiting_saddle": "3 Zn at 2.67 to 2.93 Å and 4 As at 2.72 to 2.87 Å", "nearest_other_atom_there": "As at 3.52 Å", "nearest_Zn_there_had_they_not_moved": "2.60 to 2.94 Å"}, "size_correction_in_the_barrier_eV": -0.02, "by_the_learned_potential_alone": {"barrier_eV": 0.37, "energies_along_the_limiting_hop_without_size_correction_eV": [0.0, 0.07, 0.17, 0.29, 0.37, 0.39, 0.37], "limiting_hop_bows_by_Å": 0.1}}, "ground_state": {"method": "r²SCAN", "program": "dft", "energy_above_hull_meV_per_atom": 0, "magnetic_order": "none"}, "notes_on_the_results": {"notes": ["As the potential relaxes it, without DFT, the interstitial can rest in several forms. Form A is at (0.45, 0.25, 0.49), with 2 Zn at 2.71 to 2.74 Å and 4 As at 2.75 to 2.91 Å. Form B, which is 0.35 eV higher, is at (0.34, 0.27, 0.22), with 6 As at 2.77 to 3.20 Å and 4 Zn at 2.77 to 3.11 Å. Form C, which is 0.62 eV higher, is at (0.09, 0.99, 0.15), with 3 Zn at 2.49 to 2.88 Å and 7 As at 2.56 to 2.97 Å. Form D, which is 0.64 eV higher, is at (0.08, 0.52, 0.15), with 2 Zn at 2.47 to 2.86 Å and 5 As at 2.56 to 2.75 Å.", "For comparison, r²SCAN by the DFT code puts the limiting saddle 0.50 eV above the same form of the interstitial, with the same correction for the cell's size, where HSE06 has 0.57.", "The interstitial and the saddle were both started with a spin, and ended with none.", "On the interstitial as r²SCAN had relaxed it, HSE06 found forces of 0.18 eV/Å (rms), and took 1 step, which moved atoms by up to 0.03 Å. On the saddle as r²SCAN had relaxed it, HSE06 found forces of 0.19 eV/Å (rms), and took 1 step, which moved atoms by up to 0.20 Å.", "Of 80 candidate hops, the potential has a finished band for 64. The search dropped 8 of the 80 beforehand, for lying over about 5 eV halfway or for sliding to another resting place. With no correction for the cell's size, it has the limiting hop's top at 0.39 eV. The lowest hops that this calculation left to the potential are one from form B to form C, of 3.12 Å, with its top at 0.92 eV; one from form A to form A, of 3.91 Å, at 0.94 eV; one from form A to form A, of 3.99 Å, at 0.95 eV. Those with no finished band include one from form C to form D, in which 2 atoms move, by 2.87 and 2.83 Å, whose roughly relaxed middle lies at 0.78 eV (though its saddle is probably over 1.25).", "HSE06's barrier was sought only for the easiest path. In the semilocal functional, the easiest path takes 0.50 eV, and joining hops into one network in all three directions takes 1.46 eV without a size correction, by a calculation that rests partly on structures which only the potential relaxed. As the potential relaxes it, the path of the 1.46 eV hop bows 2.0 Å, so there may be other ways between its ends, which weren't followed.", "In the supercell the potential has 0.39 eV for the saddle that limits its own easiest path, and on the same structures, with no atom moved, a second potential, PET-OMat, has 0.31 eV.", "The remaining notes are on the crystal's structure and ground state.", "At its size, the gap in r²SCAN is typically 20 to 40% too narrow, by our tests, and can be under half the real one."]}, "run_times": {"this_property": ["HSE06 single point (24 atoms, 6 k-points): 13 s on 16 vCPUs (AMD EPYC).", "HSE06 single point, 10 runs (49 atoms, 6 k-points, spin-polarised): 96 s to 4.2 min each on 32 vCPUs, summing to 31 min.", "r²SCAN single point (24 atoms, 6 k-points): 12 s on 4 vCPUs (Intel Xeon).", "r²SCAN single point, 8 runs (49 atoms, 4 k-points, spin-polarised): 15 to 41 s each on 16 vCPUs, summing to 3.4 min.", "The learned potential PET-MAD, relaxations and nudged elastic bands for an interstitial's hops, then single points of the smaller cell in PET-OMat (49 atoms, at least 64 paths, minima and saddles relaxed again with 289 atoms): 69 min on 16 vCPUs (AMD EPYC).", "The learned potential PET-MAD, finite-difference Hessian to precondition DFT's steps, 4 runs (49 atoms): 36 to 38 s each on 4 vCPUs (AMD EPYC), summing to 2.4 min.", "Together these used 36 vCPU-hours."]}}